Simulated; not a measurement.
{"formula": "BaAgGa2Sn", "space_group": "Imm2", "property": "plasma frequency and Fermi velocity", "method": {"name": "r²SCAN", "program": "The DFT code and BoltzTraP2 26.3.1", "known_error": "In our tests on 28 metals, its plasma frequencies missed the measured ones by 13% in the median and were mostly too high, most of all in the magnets Fe and FeSn, at 1.7 and 2.6 times the measured."}, "notes": ["BoltzTraP2 interpolated the bands from 5103 irreducible k-points. The sums over the Fermi surface are at 300 K, without spin–orbit coupling. The plasma frequency is Drude's, unscreened. All electrons are taken to have one mean free path λ, which isn't calculated. Correlations that make electrons heavier are left out."], "structure": {"cell": {"a": 4.565, "b": 4.763, "c": 11.442}, "sites": [["Ba", "2a", 0, 0, 0], ["Ag", "2a", 0, 0, 0.3786], ["Ga", "2a", 0, 0, 0.6089], ["Ga", "2b", 0, 0.5, 0.7455], ["Sn", "2b", 0, 0.5, 0.2498]], "relaxed_in": "r²SCAN", "starting_structure": "a calculated one from the Alexandria database"}, "values": {"plasma_frequency_eV": 4.58, "rms_fermi_velocity_1e5_m_per_s": 7.13, "resistivity_times_mean_free_path_1e-16_ohm_m2": 17.8, "lowest_plasma_frequency_eV": 3.57, "highest_plasma_frequency_eV": 5.36, "resistivity_times_mean_free_path_along_best_axis_1e-16_ohm_m2": 13.3, "resistivity_times_mean_free_path_along_worst_axis_1e-16_ohm_m2": 28.9}, "ground_state": {"method": "r²SCAN", "program": "dft", "energy_above_hull_meV_per_atom": 43, "magnetic_order": "none"}, "notes_on_the_results": {"notes": ["The plasma frequency is 5.36 eV along a, 4.62 along b and 3.57 along c, with a root mean square of 4.58. On their own k-mesh, these sums have 0.39 states per eV and atom at the Fermi level.", "The resistivity times λ is 13.3 × 10⁻¹⁶ Ω m² along a, 16.9 along b and 28.9 along c, with a harmonic mean of 17.8."]}, "run_times": {"this_property": ["r²SCAN single point with band energies, 2 runs (5 atoms, 432 k-points): 23 s (bands at 110 k-points) and 36 s (bands at 258 k-points) on 4 vCPUs (AMD EPYC).", "r²SCAN single point with band energies, 8 runs (5 atoms, 432 k-points): from 14 s (bands at 320 k-points) to 37 s (bands at 2,551 k-points) on 16 vCPUs (AMD EPYC), summing to 3.2 min.", "BoltzTraP2, band interpolation and Boltzmann transport, 4 runs (5 atoms, 4 bands): from 7 s (258 irreducible k-points) to 28 s (1,805 irreducible k-points) on 4 vCPUs (AMD EPYC), summing to 53 s.", "BoltzTraP2, band interpolation and Boltzmann transport (5 atoms, 4 bands, 5,103 irreducible k-points): 83 s on 32 vCPUs (AMD EPYC).", "Together these used 1.7 vCPU-hours."]}}